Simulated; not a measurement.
{"formula": "Ba2MnNpS5", "space_group": "Cmc2_1", "property": "magnetic ground state among collinear orders", "method": {"name": "r²SCAN+rVV10", "program": "dft", "known_error": "On compounds of Ce, Yb and the actinides in our tests, it told rightly whether a magnet has a net moment or is an antiferromagnet in 29 of 41, and gave moments to 30 of 43 that have no magnetic order."}, "notes": ["The moments are spins alone, and a site's is that within a sphere whose radius is about 0.4 of its atom's shortest bond.", "A label such as S1 counts that element's sites, in the structure's order.", "The values with spin–orbit coupling rest on a further run, with no atom moved and the spins started along c. All the others leave it out. A small change in an actinide's spin doesn't show that the coupling matters little.", "A partly filled 5f shell has several states in r²SCAN, and a calculation can end in one that is up to 0.1 eV per atom above the lowest, with another gap and another ranking of the magnetic orders.", "The moments on neptunium are the spins alone, without the orbital moment, which opposes the spin and is usually as large or larger. The real moments on neptunium, and their order, may be quite different, or they may vanish.", "r²SCAN puts the filled 5f levels of neptunium too high and the empty ones too low, so the real gap may be much wider than r²SCAN's."], "caution": "Some of these results are doubtful; see the notes after them.", "values": {"magnetic_order": "antiferromagnetic", "kind_of_order_is_decided_in_this_method": true, "net_moment_μB_per_formula_unit": 0.0, "site_moments_μB": {"Mn": [4.02, -4.02], "Np": [2.93, -2.93], "S1": [0.04, -0.04], "S4": [0.04, -0.04], "S5": [0.04, -0.04]}, "with_spin_orbit": {"sizes_of_spin_moments_μB": {"Mn": 4.02, "Np": 2.76}}, "without_it_on_the_same_k_points": {"sizes_of_spin_moments_μB": {"Mn": 4.02, "Np": 2.93}}, "list_of_orders": [{"order": "the ground state's order (spins opposed in half of the Mn–Np pairs at 3.53 Å, none at 6.28 Å and none of the Mn–Mn pairs at 6.66 Å)", "energy_meV_per_magnetic_atom": -1.7}, {"order": "spins opposed in half of the Mn–Np pairs at 3.53 Å, none at 6.28 Å and all of the Mn–Mn pairs at 6.66 Å", "energy_meV_per_magnetic_atom": -1.5}, {"order": "parallel spins", "energy_meV_per_magnetic_atom": 0}, {"order": "spins opposed in all of the Mn–Np pairs at 3.53 Å, none at 6.28 Å and all of the Mn–Mn pairs at 6.66 Å", "energy_meV_per_magnetic_atom": 105}, {"order": "Mn opposed to Np (spins opposed in all of the Mn–Np pairs at 3.53 Å, all at 6.28 Å and none of the Mn–Mn pairs at 6.66 Å)", "energy_meV_per_magnetic_atom": 110}]}, "structure": {"cell": {"a": 4.161, "b": 17.703, "c": 12.775}, "sites": [["Ba", "4a", 0, 0.1093, 0], ["Ba", "4a", 0, 0.1263, 0.3678], ["Mn", "4a", 0, 0.4471, 0.2468], ["Np", "4a", 0, 0.2037, 0.6674], ["S", "4a", 0, 0.0515, 0.6517], ["S", "4a", 0, 0.2901, 0.0288], ["S", "4a", 0, 0.3122, 0.309], ["S", "4a", 0, 0.3512, 0.6812], ["S", "4a", 0, 0.4969, 0.9107]], "relaxed_in": "r²SCAN+rVV10", "starting_structure": "a calculated one from the Alexandria database"}, "ground_state": {"method": "r²SCAN+rVV10", "program": "dft", "energy_above_hull_meV_per_atom": 7}, "notes_on_the_results": {"notes": ["By their coarse meshes of k-points, the list's energies can be several meV off.", "Spins are opposed in half of the Mn–Np pairs at 3.53 Å and in all of the Mn–Mn pairs at 4.16 Å. The spins form (110) layers 1.2 to 1.7 Å apart, three up and three down.", "This is the lowest state found from 15 collinear starts. The list's distances and energies, per Mn or Np atom, are from rougher runs with fewer k-points, on the structure relaxed from parallel spins. With the two compared states relaxed and with the full k-points, this state lies 3.0 meV per Mn or Np atom below parallel spins. The list leaves out further states, from +0.3 up.", "In its magnetic order, a distortion shifts atoms by up to 0.01 Å, which is averaged out in the structure that is given."]}}